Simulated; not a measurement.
{"formula": "Ba2NpRuO6", "space_group": "Fm-3m", "property": "orbital make-up of the electronic states", "method": {"name": "r²SCAN+U (U = 1 eV on Np), with Löwdin's projections of the states", "program": "dft", "known_error": "We haven't tested it with a U on an f shell, and without a U another choice of orbitals often changes a share by 10 to 60% of itself, and typically moves a centre by 0.1 eV, or by 0.3 for an early metal's d and 0.7 for a metal's p."}, "notes": ["The DFT code projects the states on free atoms' orbitals, made orthogonal by Löwdin's method, and our own script averages over energy, so counts and shares are approximate.", "A shell's centre is the mean energy of the middle 80% of its filled states, over all its element's atoms, and its marks are the means around their 10% and 90% points. Its count includes its share of the bonds, so a formally empty shell has one too.", "What a shell has below the lowest energy that is counted, as in the 2s bands of N, O and F, is left out, so its count can be short.", "Energies are from the Fermi level, and states are counted down to −12 eV, or −17 for Ba 5p. A shell may have gaps between its marks, so its centre is a mean and needn't be a level. Weight in a distant band can pull a mark far out, and the centre too.", "The U lowers the filled states of the shell that it acts on and raises the empty ones, so these figures depend on its size.", "In reality the 5f states of Np are much changed by spin–orbit coupling and by correlation, which are left out, so their figures are only a rough guide.", "Densities of states are of both spins, and are converged to about 5%, except beside narrow peaks and in dips. Those at the Fermi level are averaged over about 0.1 eV, so beside a steep edge they take in its tail.", "The rest of the states lies in shells that aren't named, such as most elements' outer s, or in no orbital, as between the atoms. Most metals' empty p shells aren't projected on, so their neighbours' counts and shares take in part of that weight.", "The empty d shell of Ba is projected on for the shares, and not for the counts.", "The d shells of Ba and Np are wide enough to take in part of the neighbours' states, so their weight in the filled states and at the Fermi level can be too high.", "These states are calculated without spin–orbit coupling, which would split Ba 5p.", "The remaining notes are on the crystal's structure and ground state.", "The ground state's moments on neptunium are the spins alone, without the orbital moments that spin–orbit coupling brings. The real moments on neptunium, and their order, may be quite different, or they may vanish.", "The magnetic orders were compared without spin–orbit coupling, which is strong on Ru, and can change which is lowest.", "r²SCAN+U can choose the wrong magnetic order, or give one to a crystal that really has none."], "caution": "The crystal's structure or ground state is in some doubt; see the notes after the results.", "values": {"filled_shells": {"Ba 5p": {"electrons_per_atom": 5.9, "centre_eV": -13.05, "lower_mark_eV": -13.3, "upper_mark_eV": -12.2}, "Np 6d": {"electrons_per_atom": 1.6, "centre_eV": -4.79, "lower_mark_eV": -6.6, "upper_mark_eV": -2.2}, "Np 5f": {"electrons_per_atom": 3.8, "centre_eV": -2.02, "lower_mark_eV": -4.5, "upper_mark_eV": -0.9}, "Ru 4d": {"electrons_per_atom": 5.9, "centre_eV": -3.81, "lower_mark_eV": -6.6, "upper_mark_eV": -0.6}, "O 2p": {"electrons_per_atom": 4.9, "centre_eV": -4.24, "lower_mark_eV": -6.2, "upper_mark_eV": -2.5}}, "states_at_the_fermi_level_per_eV_per_atom": 0.21, "mean_states_per_eV_per_atom_in_ranges_from_the_fermi_level": {"−1.5 to 0 eV": 0.42, "−0.3 to 0 eV": 0.22, "0 to 0.3 eV": 0.26, "0 to 1.5 eV": 0.21}, "shares_at_the_fermi_level_percent": {"Ru 4d": 62, "O 2p": 19, "Np 5f": 11, "Np 6d": 3, "Ba 5d": 3, "the rest": 2}, "states_at_the_fermi_level_per_eV_per_atom_of_its_element": {"Ba 5d": 0.031, "Np 6d": 0.073, "Np 5f": 0.23, "Ru 4d": 1.31, "O 2p": 0.066}}, "structure": {"cell": {"a": 8.399}, "sites": [["Ba", "8c", 0.25, 0.25, 0.25], ["Np", "4a", 0, 0, 0], ["Ru", "4b", 0.5, 0.5, 0.5], ["O", "24e", 0.2614, 0, 0]], "relaxed_in": "r²SCAN+U (U = 1 eV on Np)", "starting_structure": "a calculated one from the Alexandria database"}, "ground_state": {"method": "r²SCAN+U", "program": "dft", "energy_above_hull_meV_per_atom": 0, "magnetic_order": "ferrimagnetic"}, "notes_on_the_results": {"notes": ["Within 1.5 eV of the Fermi level the density of states, per eV and atom and averaged over about 0.1 eV, is highest (1.10) at −1.25 eV. It stays above half of that from −1.43 to −0.88 eV. Unaveraged, it is under 0.002, as in a gap or a very light band, from about +0.48 to +1.28 eV.", "The remaining notes are on the crystal's structure and ground state.", "The electrons with a U may settle in several states, and this is the lowest that a search found in this cell.", "The crystal comes out as a metal with its U, which suits insulators: a U favours moments, and an order of charges or orbitals that would open a gap can be missed."]}, "run_times": {"this_property": ["r²SCAN+U single point with density of states, 2 runs (10 atoms, 8×8×8 k-mesh, 14×14×14 k-mesh for the density of states, spin-polarised): 23 to 28 s each on 16 vCPUs (Intel Xeon).", "Of these, the runs added for the analysis of the shells (methods run: r²SCAN+U) used 6.1 vCPU-minutes.", "Of these, the runs added for the analysis of the Fermi level (methods run: r²SCAN+U) used 7.5 vCPU-minutes.", "A calculation may also rest on runs that weren't added for it."]}}